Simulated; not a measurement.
{"formula": "SrMgCoF6", "space_group": "P-31c", "property": "surface energy and band edges", "of": {"face": "(1 0 -1 0)", "termination": "Co (out of MgCo), with half a plane of F at 0.15 Å, half a plane of F at 1.41 Å, Mg (out of MgCo) at 1.53 Å and Sr2F4 at 3.06 Å beneath it as cut"}, "method": {"name": "r²SCAN+U (U = 2.3 eV on Co) on a slab, with HSE06 for the band edges that are marked so", "program": "dft", "known_error": "Magnets with a gap are untested, and on ten faces of other crystals ionisation energies were on average 0.8 eV too low in r²SCAN and 0.4 eV off in HSE06, and up to 1.7 and 1.1 too low. No slab in those tests had a U."}, "notes": ["The slab was started in the crystal's magnetic order, and no other was tried at the face.", "The band edges are the crystal's own, and leave out the face's states in the gap.", "The moments are sizes, for each element's outermost atoms, however deep those lie. Each is within a sphere whose radius is about 0.4 of its atom's shortest bond, so a change in that bond at the face changes the value by that alone.", "The cut isn't flat, but goes round some atoms.", "The cut breaks 7.3 Co–F (2.04 Å) and 7.3 Sr–F (2.44 Å) bonds per nm², for the two new faces together.", "In the slab's middle, the orbitals that have a U started from the crystal's own filling. Near its faces they went on from a thinner slab's, which had started from that too. The free atoms were slightly shaken. The outer ions' other fillings weren't searched, and one may lie lower.", "The slab is bare and stoichiometric. A learned potential (PET-OMat) chose its cut and starting positions, from which r²SCAN+U relaxed it, with its middle held. A reconstruction may have been missed.", "The remaining notes are on the crystal's structure and ground state.", "In our tests on five chlorides and bromides, the gap in r²SCAN with a U was up to 1.5 eV too narrow. We have tested no fluoride, whose gap may be several eV too narrow.", "r²SCAN+U can choose the wrong magnetic order, or give one to a crystal that really has none."], "caution": "Some of these results are doubtful; see the notes after them.", "structure": {"cell": {"a": 5.3, "c": 10.347}, "sites": [["Sr", "2b", 0, 0, 0], ["Mg", "2c", "1/3", "2/3", 0.25], ["Co", "2d", "2/3", "1/3", 0.25], ["F", "12i", 0.0083, 0.3667, 0.1446]], "relaxed_in": "r²SCAN+U (U = 2.3 eV on Co)", "starting_structure": "a calculated one from the Alexandria database", "slab": {"atoms": 90, "thickness_A": 23.0, "surface_cell": {"a": 5.3, "b": 10.35, "gamma": 90.0}}}, "values": {"surface_energy_J_per_m2": 0.81, "ionisation_energy_eV": 6.11, "electron_affinity_eV": 2.03, "ionisation_energy_hse06_eV": 6.61, "electron_affinity_hse06_eV": 1.38, "gap_at_face_eV": 3.21, "empty_surface_states_below_conduction_bottom_eV": 0.87, "tensile_surface_stress_averaged_over_directions_N_per_m": 0.0, "outer_atoms_move_out_from_slab_middle_A": {"Co": -0.26}, "moment_within_spheres_of_topmost_atoms_μB": {"Co": 2.5}, "their_moment_within_spheres_in_the_crystal_μB": {"Co": 2.65}}, "ground_state": {"method": "r²SCAN+U", "program": "dft", "energy_above_hull_meV_per_atom": 25, "magnetic_order": "ferromagnetic", "kind_of_order_is_decided_in_this_method": false}, "notes_on_the_results": {"notes": ["In HSE06 the crystal and the slab may have their open shells in different states, so its band edges are less sure.", "Another cut of this face gives 0.81 J/m².", "The remaining notes are on the crystal's structure and ground state.", "The magnetic order is undecided, since the lowest states are too close to rank with confidence."]}, "run_times": {"this_property": ["The learned potential PET-OMat, first guess at the structure, which DFT may not use (18 atoms): 10 s on 4 vCPUs (AMD EPYC).", "The learned potential PET-OMat, screening and relaxations of candidate slabs, 4 runs: from 76 s (at most 96 atoms, 1 face) to 4.9 min (at most 96 atoms, 12 faces) on 16 vCPUs, summing to 10 min.", "r²SCAN+U relaxation in a fixed cell, 13 runs (spin-polarised): from 32 s (18 atoms, 48 k-points, 5 steps) to 15 min (90 atoms, 8 k-points, cell with vacuum, 8 steps) on 16 vCPUs, summing to 76 min.", "r²SCAN+U single point, 3 runs (18 atoms, spin-polarised): from 34 s (48 k-points) to 39 s (56 k-points) on 4 vCPUs (Intel Xeon), summing to 1.8 min.", "r²SCAN+U single point, 17 runs (spin-polarised, cell with vacuum): from 20 s (54 atoms, 6 k-points) to 11 min (90 atoms, 8 k-points) on 16 vCPUs, summing to 42 min.", "r²SCAN+U single point with band energies, 5 runs (90 atoms, 8 k-points, bands at 22 k-points, spin-polarised, cell with vacuum): 2.8 to 12 min each on 16 vCPUs, summing to 41 min.", "r²SCAN+U single point with band energies (18 atoms, 32 k-points, bands at 1 k-point, spin-polarised): 17 s on 4 vCPUs (Intel Xeon).", "HSE06 single point with band energies (18 atoms, 32 k-points, bands at 1 k-point, spin-polarised): 38 s on 16 vCPUs (AMD EPYC).", "HSE06 single point, 5 runs (54 atoms, spin-polarised, cell with vacuum): from 52 min to 4.8 h (both of those: 6 k-points) on 16 vCPUs, summing to 14 h.", "Together these used 266 vCPU-hours.", "These runs were for 5 cuts of its faces together."]}}